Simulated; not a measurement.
{"formula": "Re2Al", "space_group": "I4/mmm", "property": "the formation energy and the cohesive energy", "method": {"name": "the RPA on formation and cohesion, starting from the crystal as relaxed in r²SCAN", "program": "VASP 6.6.1", "as_run": ["VASP calculated the energy by the RPA, with exact exchange, on r²SCAN's orbitals, for the structure that r²SCAN relaxed, and moved no atom."], "by_quantity": ["formation energy, cohesive energy: RPA"], "in_general": "Exact exchange plus correlation in the random-phase approximation (RPA), on r²SCAN's orbitals, for the relaxed crystal, its elements and most free atoms, without vibrations. It takes metals and magnets. In our tests it missed 41 measured formation enthalpies by 0.05 eV per atom on average, and r²SCAN by 0.07. Twelve light insulators' cohesive energies were 0.1 to 0.4 eV per atom below the measurements in Goldzak et al. (2022). VASP gives the exchange and correlation energies. In a second check, our DFT code repeats them for the crystal and most elements, but no free atom. Our own scripts combine and extrapolate runs with several cutoffs, k-meshes, boxes and frozen cores.", "caveats": ["The error is judged from the changes with the k-mesh and from tests against a second program. The cohesive energy's error also has an allowance for the free atoms, which is largest, and partly a guess, for an open d shell. Both errors leave out the RPA's own error.", "The RPA's orbitals, r²SCAN's and not PBEsol's, were chosen here partly because they matched measured energies and volumes slightly better, in tests that may have included this crystal."]}, "notes": ["VASP calculated the energy by the RPA, with exact exchange, on r²SCAN's orbitals, for the structure that r²SCAN relaxed, and moved no atom.", "The exact exchange has a correction for the frozen outer core of Al, from separate runs with and without those shells in the valence.", "The error is judged from the changes with the k-mesh and from tests against a second program. The cohesive energy's error also has an allowance for the free atoms, which is largest, and partly a guess, for an open d shell. Both errors leave out the RPA's own error. The calculations went as far as 216 k-points for Re₂Al, with reduced cutoffs on the finest mesh."], "values": {"formation_energy_by_the_RPA_in_eV_per_atom": -0.25, "cohesive_energy_by_the_RPA_in_eV_per_atom": 6.57}, "structure": {"cell": {"a": 2.984, "c": 9.564}, "sites": [["Re", "4e", 0, 0, 0.3307], ["Al", "2a", 0, 0, 0]], "relaxed_in": "r²SCAN", "starting_structure": "a calculated one from the Materials Project"}, "notes_on_the_results": {"notes": ["Formation energy by the RPA: −0.25 ± 0.03 eV per atom, from hcp Re (space group P6_3/mmc) and fcc Al (space group Fm-3m), whose energies were found beforehand. Solid Re and Al are as r²SCAN+rVV10 relaxed them.", "r²SCAN itself gives a formation energy of −0.306 eV per atom.", "Cohesive energy by the RPA: 6.57 ± 0.08 eV per atom, from free atoms, without zero-point motion. For comparison, it gives 7.87 for hcp Re and 3.22 for fcc Al, in eV per atom.", "r²SCAN itself gives a cohesive energy of 6.53 eV per atom. On the same structure as the RPA, exact exchange alone gives 1.0 eV per atom. All of these leave out spin–orbit coupling, which lowers a free atom of Re, whose shell is open. That alone would make a measured cohesive energy lower."], "on_the_method": {"uncertainty_of_the_calculation": {"formation energy": "0.03 eV per atom", "cohesive energy": "0.08 eV per atom"}}}, "run_times": {"this_calculation": ["Choice of k-meshes: 1 s on 4 vCPUs (Intel Xeon).", "VASP, r²SCAN ground state (3 atoms, 24×24×24 k-mesh): 2.0 min on 16 vCPUs (Intel Xeon).", "VASP, RPA@r²SCAN total energy with its ground state (3 atoms, 3×3×3 k-mesh, 400 eV cutoff, all bands, 267 eV response cutoff): 2.5 min on 16 vCPUs (AMD EPYC).", "VASP, EXX@r²SCAN energy with its ground state, 2 runs (3 atoms, 5×5×5 k-mesh): 49 to 54 s each on 16 vCPUs.", "VASP, RPA@r²SCAN total energy at reduced cutoffs with its ground state, 2 runs (3 atoms, 320 eV cutoff, bands to 220 eV, 150 eV response cutoff): 37 s (3×3×3 k-mesh) and 1.9 min (4×4×4 k-mesh) on 16 vCPUs (AMD EPYC).", "VASP, RPA@r²SCAN total energy at reduced cutoffs with its ground state (3 atoms, 6×6×6 k-mesh, 320 eV cutoff, bands to 220 eV, 150 eV response cutoff): 5.3 min on 32 vCPUs (AMD EPYC).", "Together these used 5.2 vCPU-hours."]}}